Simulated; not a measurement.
{"formula": "Cs4PdP2S8", "space_group": "P-1", "property": "spin–orbit splittings at the band edges", "method": {"name": "r²SCAN with spin–orbit coupling", "program": "dft", "known_error": "In our tests on 11 semiconductors with no atom heavier than tellurium, r²SCAN's split-off energies were typically 5% under the measured ones (in Carrier and Wei, arXiv:cond-mat/0403409), while its gaps are usually too narrow, and its spin splittings have had only one test against measurement (Sakano et al., arXiv:1205.3005)."}, "notes": ["The bands, and so the gap, were made self-consistent with spin–orbit coupling, with no atom moved.", "The crystal has an inversion, which with time reversal keeps every level twofold, so no band's spins are split.", "Coordinates of k are in the reciprocal axes of the conventional cell.", "The remaining notes are on the crystal's structure and ground state.", "The gap in r²SCAN+rVV10 is typically 20 to 30% too narrow, by our tests."], "values": {"r²SCAN_gap_without_the_coupling_eV": 1.99, "r²SCAN_gap_with_the_coupling_eV": 1.98, "valence_top_at": "Γ", "conduction_bottom_at": "near k = (0.08, 0.33, −0.42)", "valence_spin_splitting_meV": 0, "valence_spin_splitting_coefficient_α_eV_Å": 0, "conduction_spin_splitting_meV": 0, "conduction_spin_splitting_coefficient_α_eV_Å": 0}, "structure": {"cell": {"a": 6.961, "b": 7.201, "c": 9.466, "alpha": 88.55, "beta": 72.32, "gamma": 83.2}, "sites": [["Cs", "2i", 0.2922, 0.7555, 0.4808], ["Cs", "2i", 0.3038, 0.3001, 0.125], ["Pd", "1a", 0, 0, 0], ["P", "2i", 0.1534, 0.2592, 0.7324], ["S", "2i", 0.1409, 0.8013, 0.1521], ["S", "2i", 0.2211, 0.4966, 0.8022], ["S", "2i", 0.2069, 0.253, 0.5116], ["S", "2i", 0.3011, 0.0241, 0.8076]], "relaxed_in": "r²SCAN+rVV10", "starting_structure": "a calculated one from the Open Quantum Materials Database"}, "ground_state": {"method": "r²SCAN+rVV10", "program": "dft", "energy_above_hull_meV_per_atom": 5, "magnetic_order": "none"}, "notes_on_the_results": {"notes": ["Without the coupling, neither edge is a threefold level that lies clear of the other bands, so no split-off energy is given.", "The remaining notes are on the crystal's structure and ground state.", "The crystal lies 5 meV per atom above another structure of this formula, one built by analogy with a form of Cs₄PdP₂Se₈, in space group P2_1/c."]}, "run_times": {"this_property": ["r²SCAN single point (15 atoms, 24 k-points): 12 s on 4 vCPUs (AMD EPYC).", "r²SCAN single point (15 atoms, 100 k-points): 12 s on 16 vCPUs (Intel Xeon).", "r²SCAN single point with band energies, 2 runs (15 atoms, 24 k-points): 14 s (bands at 105 k-points) and 14 s (bands at 74 k-points) on 16 vCPUs (Intel Xeon).", "r²SCAN single point with band energies (15 atoms, 24 k-points, bands at 15 k-points): 14 s on 4 vCPUs (AMD EPYC).", "r²SCAN+SOC single point with band energies (15 atoms, 24 k-points, with a search for the band edges over many further k-points): 28 s on 16 vCPUs (Intel Xeon).", "Together these used 20 vCPU-minutes."]}}